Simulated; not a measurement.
{"formula": "Cu2MgO4", "space_group": "Imma", "property": "relaxed structure and formation energy", "method": {"name": "r²SCAN", "program": "dft", "known_error": "On oxides and halides in our tests, it missed measured formation enthalpies by 0.07 eV per atom and volumes by 1% on average. Its competing phases and elements may have used any of our builds. Put on one zero, their energies agreed within 0.13 meV per atom in nine of ten, but about one magnetic run in fifty ended in another state."}, "notes": ["The hull is built from a list of measured and predicted phases of these elements, in the same method. Most of those were relaxed by a learned potential and then loosely by DFT, which in a few left the potential's cell as it was.", "In our tests the cohesive energies of 22 transition metals missed by 0.4 eV per atom on average, and a compound carries its elements' errors in proportion.", "The states at the Fermi level are averaged over about 0.1 eV.", "A label such as Cu1 counts that element's sites, in the structure's order.", "The formation energy is relative to fcc Cu, hcp Mg and O₂ molecules.", "Without a U, r²SCAN can turn an insulating oxide or halide with moments into a metal.", "r²SCAN can give a metal moments that are too large, or that the real one lacks, and can choose the wrong order."], "structure": {"cell": {"a": 6.192, "b": 5.976, "c": 7.46}, "sites": [["Cu", "4c", 0.25, 0.25, 0.25], ["Cu", "4e", 0, 0.25, 0.5931], ["Mg", "4a", 0, 0, 0], ["O", "8h", 0, 0.0319, 0.2742], ["O", "8i", 0.2178, 0.25, 0.0006]], "relaxed_in": "r²SCAN", "before_relaxation": {"source": "a calculated one from the Materials Project", "space_group": "Imma", "cell": {"a": 6.003, "b": 6.013, "c": 8.087}, "sites": [["Cu", "4c", 0.25, 0.25, 0.25], ["Cu", "4e", 0, 0.25, 0.6145], ["Mg", "4a", 0, 0, 0], ["O", "8h", 0, 0.0243, 0.2572], ["O", "8i", 0.2298, 0.25, 0.0123]]}}, "values": {"formation_energy_eV_per_atom": -1.168, "energy_above_hull_meV_per_atom": 129, "cohesive_energy_eV_per_atom": 4.15, "band_gap_eV": 0.0, "states_at_fermi_level_per_eV_per_atom": 0.33, "unenhanced_sommerfeld_coefficient_mJ_per_K2_per_mol_of_atoms": 0.79, "density_g_per_cm3": 5.18, "volume_Å3_per_atom": 9.86, "magnetic_order": "antiferromagnetic", "kind_of_order_is_decided_in_this_method": true, "net_moment_μB_per_formula_unit": 0.0, "dimensions_of_bonding": 3, "is_polar": false, "nearest_neighbours_Å": {"Cu–O": 1.87, "Mg–O": 2.01}, "neighbours": {"Cu1": "6 O (2 at 1.87 and 4 at 2.03 Å) [CuO₆ octahedron, angles 80 to 100°]", "Cu2": "6 O (2 at 1.88, 2 at 1.95 and 2 at 2.71 Å)", "Mg": "6 O (4 at 2.01 and 2 at 2.05 Å) [MgO₆ octahedron, angles 84 to 96°]", "O1": "4 Cu (1 at 1.95, 2 at 2.03 and 1 at 2.71 Å) and 1 Mg at 2.05 Å", "O2": "2 Cu at 1.87 and 1.88 Å and 2 Mg at 2.01 Å"}, "shortest_distances_of_other_pairs_Å": {"Cu–Mg": 2.85, "Mg–Mg": 2.99, "Cu–Cu": 2.99}, "lowest_mixture_of_other_formulas": [{"formula": "Cu3O4", "space_group": "P2_1/c", "share_of_atoms": 0.667, "formation_energy_eV_per_atom": -0.668, "structure_is_by_analogy": true}, {"formula": "MgO", "space_group": "Fm-3m", "share_of_atoms": 0.286, "formation_energy_eV_per_atom": -2.973, "structure_is_from": "the Materials Project"}, {"formula": "O2", "space_group": "C2/m", "share_of_atoms": 0.048, "formation_energy_eV_per_atom": -0.028, "structure_is_from": "the Materials Project"}], "energy_above_that_mixture_meV_per_atom": 129}, "notes_on_the_results": {"notes": ["DFT reaches this structure both by itself and after a learned potential has taken the relaxation's first steps. No distortion of lower symmetry was looked for, except any that an order of spins or orbitals brings, so the crystal may be unstable against one.", "Through its 6 O, Cu1 shares faces with 2 Cu, edges with 2 Cu and 4 Mg, and corners with 4 Cu (Cu–O–Cu 127°). Through its 6 O, Cu2 shares faces with 2 Cu, edges with 2 Cu, and corners with 4 Cu (Cu–O–Cu 127°) and 8 Mg. Through its 6 O, Mg shares edges with 4 Cu and 2 Mg, and corners with 8 Cu.", "Another structure of this formula, one from the Materials Project in space group I4_1/a, lies 117 meV per atom below the crystal. That structure has a formation energy of −1.285 eV per atom and 9.6 Å³ per atom, and is listed with 14 atoms in its primitive cell. On its own mesh of k-points, that structure's gap is 0.9 eV in r²SCAN (a full calculation, which looks between those k-points, may find it up to 1 eV narrower, or closed)."]}, "run_times": {"relaxation_and_ground_state": ["The learned potential PET-MAD, first guess at the structure, which DFT may not use (14 atoms): 22 s on 4 vCPUs (Intel Xeon).", "r²SCAN single point, 13 runs (14 atoms): from 7 s (5×5×5 k-mesh, light settings) to 29 s (5×5×5 k-mesh, spin-polarised, light settings) on 4 vCPUs (Intel Xeon), summing to 3.9 min.", "r²SCAN single point, 11 runs (spin-polarised): from 7 s (28 atoms, 64 k-points, light settings) to 32 s (28 atoms, 360 k-points) on 16 vCPUs (AMD EPYC), summing to 2.6 min.", "r²SCAN relaxation, 4 runs (spin-polarised): from 6 s (14 atoms, 5×5×5 k-mesh, 2 steps) to 34 s (28 atoms, 150 k-points, 6 steps) on 16 vCPUs (AMD EPYC), summing to 75 s.", "r²SCAN single point with band energies (28 atoms, 360 k-points, bands at 170 k-points, spin-polarised): 52 s on 16 vCPUs (AMD EPYC).", "Together these used 93 vCPU-minutes."]}}